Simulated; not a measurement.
{"formula": "Ca2LaInN", "space_group": "P4/mmm", "property": "optical response and colour of a metal", "method": {"name": "r²SCAN+rVV10", "program": "dft", "known_error": "In our tests on 21 metals, its reflectance near 633 nm missed the measured one by 4 percentage points in the median, but by 19 to 28 in copper, TiN and AuAl₂, and in an earlier test by 38 in VN."}, "notes": ["The spectrum is that of independent particles, without local fields or spin–orbit coupling. The free electrons' damping isn't calculated, but taken as 0.1 eV. The transitions between bands are smeared by 0.1 eV, and their lifetimes, which would smooth peaks and dips, are left out.", "A reflectance is a flat surface's at normal incidence, and the colour is that of its mirror reflection in daylight. They and ε are means over polarisations. The film is free-standing and has that mean ε, and the sunlight is AM1.5G. The sphere is far smaller than the wavelength, and a value for a range is a mean over photon energy.", "These are the figures of the magnetic order that is given, and can change much with that order. The plasma energy and colour can be far off if the moments are false. r²SCAN+rVV10 misplaces the f levels of La, so the transitions from or to them are unreliable.", "The lowest plasmon is taken as the first energy at which ε₁ rises through zero with an ε₂ under 2, or under 5 if that zero is sharp. The strongest peak of energy loss can lie far higher. Over 8 eV ε₁ often grazes zero, so the plasmon can be many eV wide, and another zero could have counted. Its energy hasn't been tested against measurement."], "caution": "The crystal's structure or ground state is in some doubt; see the notes after the results.", "structure": {"cell": {"a": 4.957, "c": 5.034}, "sites": [["Ca", "2e", 0, 0.5, 0.5], ["La", "1a", 0, 0, 0], ["In", "1c", 0.5, 0.5, 0], ["N", "1b", 0, 0, 0.5]], "relaxed_in": "r²SCAN+rVV10", "starting_structure": "a calculated one from the Alexandria database"}, "values": {"unscreened_plasma_energy_of_free_electrons_eV": 2.96, "least_unscreened_plasma_energy_over_polarisations_eV": 2.91, "polarisation_of_plasmon_and_onset": "none, as they are those of the mean ε", "lowest_plasmon_eV": 10.28, "interband_onset_eV": null, "reflectance_percent": {"450 nm": 39, "550 nm": 37, "633 nm": 35, "650 nm": 35}, "permittivity_at_633_nm": {"ε1": 7.8, "ε2": 8.6}, "interband_ε2": {"0.5 eV": 19, "0.75 eV": 11, "1 eV": 5.0, "1.25 eV": 4.3, "1.5 eV": 5.5, "2 eV": 8.7, "3 eV": 13, "5 eV": 7.4}, "colour_CIELAB": {"L*": 67, "a*": -1, "b*": -3, "C*": 3}, "sunlight_absorbed_by_an_opaque_piece_percent": 61, "daylight_through_a_10_nm_film_percent": 39, "width_of_hyperbolic_range_eV": 0.0, "absorption_of_a_small_sphere_in_water_um2_per_um3": {"400 to 700 nm": 14, "700 to 1350 nm": 9.2}, "mean_interband_ε2_from_800_to_2500_nm": 7.8}, "ground_state": {"method": "r²SCAN+rVV10", "program": "dft", "energy_above_hull_meV_per_atom": 12, "magnetic_order": "ferromagnetic"}, "notes_on_the_results": {"notes": ["The free electrons' plasma energy is 2.96 eV (3.0 across c and 2.9 along c). The mean ε₁ first rises through zero at 1.10 eV, but with an ε₂ of 4.6 that is too damped to count as a plasmon. With such a loss a zero counts only if its width is under a fifth of its energy, and this one's width is 0.30 eV, which depends on the assumed damping. The lowest zero that is sharp, or has little loss, is the plasmon at 10.28 eV. By axis, the lowest plasmons are: none under 8 eV (a zero at 1.15 eV is too damped) across c and 6.82 eV (a zero at 0.96 eV is too damped) along c.", "Up to 8 eV, the mean ε₂ of the transitions between bands has local peaks of 13 at 3.0 eV and 7.4 at 5.0 eV. It is already over 1 at 0.3 eV, the lowest energy that is looked at, so no onset is given. A clear window, in which it stays under 1 just above the plasmon, is looked for only where the plasmon lies under 5 eV.", "Between 0.5 and 5 eV, a small sphere of it in water absorbs with its most prominent peak at 4.16 eV, where its cross-section for each volume is 58 μm² per μm³ and ε is −0.31 + 5.1i for the polarisation that absorbs most. The sphere's plasmon needs ε₁ near −3.5 and a small ε₂.", "From 7.60 eV to 8 eV, the highest that is looked at, ε₁ is negative for one polarisation and positive for another, and that is the widest of several such stretches. But to count as hyperbolic it has to be larger in size than ε₂ in both, and no such range is 0.05 eV wide. Within that stretch it comes nearest at 7.84 eV, where ε is 0.64 + 2.6i across c and −2.5 + 2.6i along c.", "The remaining notes are on the crystal's structure and ground state.", "DFT often gives a metal weak moments that the real one lacks, so this one's may not be real."]}, "run_times": {"this_property": ["r²SCAN+rVV10 single point with independent-particle optics (5 atoms, 686 k-points, 82 bands, k·p interpolation between the k-points, spin-polarised): 2.0 min on 4 vCPUs (AMD EPYC)."]}}